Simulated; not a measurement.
{"formula": "Tm2ZnS4", "space_group": "Pnma", "property": "relaxed structure and ground state", "method": {"name": "LAK", "program": "VASP 6.6.1", "in_general": "The crystal is relaxed with density functional theory in VASP, a plane-wave PAW code, using LAK, a meta-GGA functional, with spin. DFT starts from a learned potential's guess (PET-MAD or PET-OMat) where that lies near the starting structure, and from the starting structure too where the guess goes far. A few collinear magnetic orders are tried wherever a moment survives, and the relaxation keeps the starting symmetry unless such an order lowers it. All this is at 0 K, for perfectly ordered crystals, without zero-point energy, spin–orbit coupling, a Hubbard U or long-range dispersion forces. VASP gives the energies, forces and stresses, and our own optimiser moves the atoms and the cell, with the stress corrected for the finite cutoff.", "caveats": ["Tm's empty 4f level may really lie below the conduction band, and narrow the gap.", "Holding 4f in the core can leave false steps in formation energy against La and Lu, which keep it in the valence. We haven't measured them in LAK. A frozen 4f shell overstates the lanthanides' contraction. In our r²SCAN tests against measured cells, insulators' volumes were typically 2% too large with Pr or Nd and 1 to 2% too small with Dy to Tm, against 0.5% too large with Y, La or Lu.", "Our PAW files hold the 4f electrons of Tm in the core, as those of a trivalent ion, so its 4f moments and levels are left out unless a method treats that shell by name."]}, "notes": ["Tm is calculated as trivalent, with its 4f electrons held in the core, so their moment and levels are left out.", "Holding 4f in the core can leave false steps in formation energy against La and Lu, which keep it in the valence. We haven't measured them in LAK. A frozen 4f shell overstates the lanthanides' contraction. In our r²SCAN tests against measured cells, insulators' volumes were typically 2% too large with Pr or Nd and 1 to 2% too small with Dy to Tm, against 0.5% too large with Y, La or Lu. Tm's empty 4f level may really lie below the conduction band, and narrow the gap."], "values": {"volume_Å3_per_atom": 23.64, "density_g_per_cm3": 5.33, "formation_energy_eV_per_atom": -1.997, "band_gap_eV": 3.07, "least_direct_gap_eV": 3.07, "magnetic_order_without_4f_moments": "none"}, "structure": {"cell": {"a": 13.417, "b": 7.809, "c": 6.318}, "sites": [["Tm", "4a", 0, 0, 0], ["Tm", "4c", 0.2331, 0.25, 0.4948], ["Zn", "4c", 0.4077, 0.25, 0.9139], ["S", "4c", 0.0702, 0.25, 0.7441], ["S", "4c", 0.4096, 0.25, 0.2782], ["S", "8d", 0.168, 0.5124, 0.2429]], "relaxed_in": "LAK", "starting_structure": "a measured one from the Crystallography Open Database", "before_relaxation": {"space_group": "Pnma", "cell": {"a": 13.308, "b": 7.769, "c": 6.285}, "sites": [["Tm", "4a", 0, 0, 0], ["Tm", "4c", 0.2335, 0.25, 0.4944], ["Zn", "4c", 0.4074, 0.25, 0.9141], ["S", "4c", 0.0703, 0.25, 0.745], ["S", "4c", 0.41, 0.25, 0.279], ["S", "8d", 0.1682, 0.5129, 0.2421]]}}, "measured": ["Measured at an unlisted temperature: a = 13.308 Å, b = 7.769 Å and c = 6.285 Å (Lemoine et al., Acta Crystallographica C, 1990; COD 9007748). The relaxed volume is 1.9% larger. In the measured cell, the relaxed fractional coordinates put every atom within 0.01 Å of its measured place."], "notes_on_the_results": {"notes": ["Relaxed Tm₂ZnS₄: space group Pnma, 28 atoms in the primitive cell, 23.64 Å³ per atom, 5.33 g/cm³", "Neighbours: Tm1 has 6 S (2 at 2.69, 2 at 2.70 and 2 at 2.73 Å) [TmS₆ octahedron, angles 84 to 96°]. Tm2 has 6 S at 2.69 to 2.77 Å [TmS₆ octahedron, angles 82 to 97°]. Zn has 4 S (1 at 2.30, 2 at 2.38 and 1 at 2.40 Å) [ZnS₄ tetrahedron, angles 102 to 117°]. S1 has 1 Zn at 2.40 Å and 3 Tm (1 at 2.69 and 2 at 2.70 Å). S2 has 1 Zn at 2.30 Å and 3 Tm (2 at 2.69 and 1 at 2.73 Å). S3 has 1 Zn at 2.38 Å and 3 Tm (1 at 2.73, 1 at 2.74 and 1 at 2.77 Å). The shortest Tm–Zn distance is 3.49 Å and Tm–Tm 3.90 Å.", "Formation energy: −1.997 eV per atom, from hcp Tm (space group P6_3/mmc, with weak ferromagnetic 5d moments in LAK), hcp Zn (space group P6_3/mmc) and orthorhombic S₈ (space group Fddd).", "Magnetism: no moments survive from a start with parallel spins. Tm's 4f moment is left out, since its 4f electrons are held in the core.", "Band gap (LAK): 3.07 eV, direct, at Γ."]}, "run_times": {"this_calculation": ["The learned potential PET-OMat, first guess at the structure, which DFT may not use (28 atoms): 7 s on 4 vCPUs (Intel Xeon).", "VASP, LAK single point (28 atoms, 8 k-points, spin-polarised, light settings): 10 min on 4 vCPUs (AMD EPYC).", "VASP, LAK single point (28 atoms, 36 k-points): 4.6 min on 16 vCPUs (AMD EPYC).", "The learned potential PET-OMat, finite-difference Hessian to precondition DFT's relaxation (28 atoms): 9 s on 4 vCPUs (Intel Xeon).", "VASP, LAK relaxation (28 atoms, 8 k-points, 10 steps): 18 min on 16 vCPUs (AMD EPYC).", "VASP, LAK single point with band energies (28 atoms, 18 k-points, bands at 40 k-points): 21 min on 16 vCPUs (Intel Xeon).", "Together these used 12 vCPU-hours."]}}